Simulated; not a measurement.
{"series": "recombinative desorption, as the reaction changes (crystal: Ge; face: (110); cover of the other sites: H; site: two top atoms that face each other across a trough; site's atoms: Ge and Sn)", "what_changes": "the reaction", "about": "These values are gathered from the members' own records, and the series may have further members that aren't given here. A pair of members is compared in the methods that have both. The methods disagree on it if two put it in opposite orders, each by more than any stated margin, and it's otherwise too close to tell if one is within that margin. Signs are counted likewise. A percentage is null where the mean size is within the margin. Agreement between methods doesn't show that they're right.", "quantities": [{"quantity": "the barrier from the lowest earlier minimum on the surface to the saddle, in eV", "methods_and_checks": [{"for": ["Br* + H* → HBr(g), at two top atoms that face each other across a trough (Ge–Br and Sn–H)"], "about": "Plane-wave PAW DFT on slabs in the DFT code, with no zero-point terms. A learned potential proposed the structures, r²SCAN+rVV10 converged them, and any other method is a single point on those. This sort of step missed our check against measurements. Against 6 measured barriers to the desorption of H₂ from Si, Ge and diamond, and of HCl and HBr from Ge, with zero-point terms added and the lowest of our mechanisms for each, r²SCAN+rVV10 was off by 0.33 eV on average (15% of their mean size), and too high in 4. On the same structures the error was 0.34 eV (15%) in HSE06-D3(BJ), 0.43 eV (19%) in rev-vdW-DF2, 0.49 eV (21%) in RPBE. Of 8 differences over 0.3 eV between those cases, r²SCAN+rVV10 had the right sign in 8, and was off by 0.63 eV (39%) on average. Most of the references rest on desorption peaks with an assumed prefactor, and are uncertain by about 15%. The largest misses, on diamond, are each for one mechanism. RPBE has no dispersion term, so can put a state that dispersion binds, as it does a large adsorbed molecule, far too high. The methods' agreement is therefore also counted without it."}, {"for": ["CH₃* + H* → CH₄(g), at two top atoms that face each other across a trough (Ge–CH₃ and Sn–H)", "Cl* + H* → HCl(g), at two top atoms that face each other across a trough (Ge–Cl and Sn–H)", "F* + H* → HF(g), at two top atoms that face each other across a trough (Ge–F and Sn–H)", "H* + H* → H₂(g), at two top atoms that face each other across a trough (Ge–H and Sn–H)", "I* + H* → HI(g), at two top atoms that face each other across a trough (Ge–I and Sn–H)"], "about": "Plane-wave PAW DFT on slabs in the DFT code, with no zero-point terms. A learned potential proposed the structures, r²SCAN+rVV10 converged them, and any other method is a single point on those. This sort of step missed our check against measurements. Against 6 measured barriers to the desorption of H₂ from Si, Ge and diamond, and of HCl and HBr from Ge, with zero-point terms added and the lowest of our mechanisms for each, r²SCAN+rVV10 was off by 0.33 eV on average (15% of their mean size), and too high in 4. On the same structures the error was 0.34 eV (15%) in HSE06-D3(BJ), 0.43 eV (19%) in rev-vdW-DF2, 0.49 eV (21%) in RPBE. Of 8 differences over 0.3 eV between those cases, r²SCAN+rVV10 had the right sign in 8, and was off by 0.63 eV (39%) on average. Most of the references rest on desorption peaks with an assumed prefactor, and are uncertain by about 15%. The largest misses, on diamond, are each for one mechanism. RPBE has no dispersion term, so can put a state that dispersion binds, as it does a large adsorbed molecule, far too high. The methods' agreement is therefore also counted without it. A value “on a cluster” is a hybrid's on the slab, corrected to the named method on a cluster that is cut from it, and so isn't independent of that hybrid's."}], "members": [{"member": "Br* + H* → HBr(g), at two top atoms that face each other across a trough (Ge–Br and Sn–H)", "note": "The path rises with no saddle."}, {"member": "CH₃* + H* → CH₄(g), at two top atoms that face each other across a trough (Ge–CH₃ and Sn–H)", "r²SCAN+rVV10": 2.12, "HSE06-D3(BJ)": 2.24, "rev-vdW-DF2": 1.84, "RPBE": 1.88, "ωB97M-V on a cluster": 2.55}, {"member": "Cl* + H* → HCl(g), at two top atoms that face each other across a trough (Ge–Cl and Sn–H)", "note": "The path rises with no saddle."}, {"member": "F* + H* → HF(g), at two top atoms that face each other across a trough (Ge–F and Sn–H)", "r²SCAN+rVV10": 1.18, "HSE06-D3(BJ)": 1.24, "rev-vdW-DF2": 0.93, "RPBE": 1.0, "ωB97M-V on a cluster": 1.4}, {"member": "H* + H* → H₂(g), at two top atoms that face each other across a trough (Ge–H and Sn–H)", "r²SCAN+rVV10": 1.37, "HSE06-D3(BJ)": 1.39, "rev-vdW-DF2": 0.93, "RPBE": 0.97, "ωB97M-V on a cluster": 1.73}, {"member": "I* + H* → HI(g), at two top atoms that face each other across a trough (Ge–I and Sn–H)", "note": "The path rises with no saddle."}], "agreement": {"margin": 0.03, "all methods but RPBE and ωB97M-V on a cluster": {"on_each_member's_sign": {"agree": 3, "disagree": 0}, "on_each_pair's_order": {"agree": 2, "disagree": 0, "too_close_to_tell": 1}}, "all methods": {"on_each_member's_sign": {"agree": 3, "disagree": 0}, "on_each_pair's_order": {"agree": 2, "disagree": 0, "too_close_to_tell": 1}}, "HSE06-D3(BJ) against r²SCAN+rVV10": {"on_each_member's_sign": {"agree": 3, "disagree": 0}, "on_each_pair's_order": {"agree": 3, "disagree": 0}, "mean_difference": 0.0667, "mean_absolute_difference_as_percent_of_the_mean_size": 4.3, "mean_absolute_difference_in_changes_between_members_as_percent_of_their_mean_size": 10.6}, "rev-vdW-DF2 against r²SCAN+rVV10": {"on_each_member's_sign": {"agree": 3, "disagree": 0}, "on_each_pair's_order": {"agree": 2, "disagree": 0, "too_close_to_tell": 1}, "mean_difference": -0.323, "mean_absolute_difference_as_percent_of_the_mean_size": 20.8, "mean_absolute_difference_in_changes_between_members_as_percent_of_their_mean_size": 20.2}, "RPBE against r²SCAN+rVV10": {"on_each_member's_sign": {"agree": 3, "disagree": 0}, "on_each_pair's_order": {"agree": 2, "disagree": 0, "too_close_to_tell": 1}, "mean_difference": -0.273, "mean_absolute_difference_as_percent_of_the_mean_size": 17.6, "mean_absolute_difference_in_changes_between_members_as_percent_of_their_mean_size": 23.4}, "ωB97M-V on a cluster against r²SCAN+rVV10": {"on_each_member's_sign": {"agree": 3, "disagree": 0}, "on_each_pair's_order": {"agree": 3, "disagree": 0}, "mean_difference": 0.337, "mean_absolute_difference_as_percent_of_the_mean_size": 21.6, "mean_absolute_difference_in_changes_between_members_as_percent_of_their_mean_size": 22.3}}}, {"quantity": "the largest rise on the whole way from the reactants to the products, any desorption included, in eV", "methods_and_checks": [{"for": ["Br* + H* → HBr(g), at two top atoms that face each other across a trough (Ge–Br and Sn–H)"], "about": "Plane-wave PAW DFT on slabs in the DFT code, with no zero-point terms. A learned potential proposed the structures, r²SCAN+rVV10 converged them, and any other method is a single point on those. This sort of step missed our check against measurements. Against 6 measured barriers to the desorption of H₂ from Si, Ge and diamond, and of HCl and HBr from Ge, with zero-point terms added and the lowest of our mechanisms for each, r²SCAN+rVV10 was off by 0.33 eV on average (15% of their mean size), and too high in 4. On the same structures the error was 0.34 eV (15%) in HSE06-D3(BJ), 0.43 eV (19%) in rev-vdW-DF2, 0.49 eV (21%) in RPBE. Of 8 differences over 0.3 eV between those cases, r²SCAN+rVV10 had the right sign in 8, and was off by 0.63 eV (39%) on average. Most of the references rest on desorption peaks with an assumed prefactor, and are uncertain by about 15%. The largest misses, on diamond, are each for one mechanism. RPBE has no dispersion term, so can put a state that dispersion binds, as it does a large adsorbed molecule, far too high. The methods' agreement is therefore also counted without it."}, {"for": ["CH₃* + H* → CH₄(g), at two top atoms that face each other across a trough (Ge–CH₃ and Sn–H)", "Cl* + H* → HCl(g), at two top atoms that face each other across a trough (Ge–Cl and Sn–H)", "F* + H* → HF(g), at two top atoms that face each other across a trough (Ge–F and Sn–H)", "H* + H* → H₂(g), at two top atoms that face each other across a trough (Ge–H and Sn–H)", "I* + H* → HI(g), at two top atoms that face each other across a trough (Ge–I and Sn–H)"], "about": "Plane-wave PAW DFT on slabs in the DFT code, with no zero-point terms. A learned potential proposed the structures, r²SCAN+rVV10 converged them, and any other method is a single point on those. This sort of step missed our check against measurements. Against 6 measured barriers to the desorption of H₂ from Si, Ge and diamond, and of HCl and HBr from Ge, with zero-point terms added and the lowest of our mechanisms for each, r²SCAN+rVV10 was off by 0.33 eV on average (15% of their mean size), and too high in 4. On the same structures the error was 0.34 eV (15%) in HSE06-D3(BJ), 0.43 eV (19%) in rev-vdW-DF2, 0.49 eV (21%) in RPBE. Of 8 differences over 0.3 eV between those cases, r²SCAN+rVV10 had the right sign in 8, and was off by 0.63 eV (39%) on average. Most of the references rest on desorption peaks with an assumed prefactor, and are uncertain by about 15%. The largest misses, on diamond, are each for one mechanism. RPBE has no dispersion term, so can put a state that dispersion binds, as it does a large adsorbed molecule, far too high. The methods' agreement is therefore also counted without it. A value “on a cluster” is a hybrid's on the slab, corrected to the named method on a cluster that is cut from it, and so isn't independent of that hybrid's."}], "members": [{"member": "Br* + H* → HBr(g), at two top atoms that face each other across a trough (Ge–Br and Sn–H)", "note": "No saddle was found.", "r²SCAN+rVV10": 2.21, "HSE06-D3(BJ)": 2.34, "rev-vdW-DF2": 1.95, "RPBE": 1.57}, {"member": "CH₃* + H* → CH₄(g), at two top atoms that face each other across a trough (Ge–CH₃ and Sn–H)", "r²SCAN+rVV10": 2.12, "HSE06-D3(BJ)": 2.24, "rev-vdW-DF2": 1.84, "RPBE": 1.88, "ωB97M-V on a cluster": 2.55}, {"member": "Cl* + H* → HCl(g), at two top atoms that face each other across a trough (Ge–Cl and Sn–H)", "note": "No saddle was found.", "r²SCAN+rVV10": 2.06, "HSE06-D3(BJ)": 2.15, "rev-vdW-DF2": 1.61, "RPBE": 1.24, "ωB97M-V on a cluster": 2.53}, {"member": "F* + H* → HF(g), at two top atoms that face each other across a trough (Ge–F and Sn–H)", "r²SCAN+rVV10": 1.77, "HSE06-D3(BJ)": 1.69, "rev-vdW-DF2": 1.31, "RPBE": 1.1, "ωB97M-V on a cluster": 2.16}, {"member": "H* + H* → H₂(g), at two top atoms that face each other across a trough (Ge–H and Sn–H)", "r²SCAN+rVV10": 1.37, "HSE06-D3(BJ)": 1.44, "rev-vdW-DF2": 0.93, "RPBE": 0.97, "ωB97M-V on a cluster": 1.83}, {"member": "I* + H* → HI(g), at two top atoms that face each other across a trough (Ge–I and Sn–H)", "note": "No saddle was found.", "r²SCAN+rVV10": 2.32, "HSE06-D3(BJ)": 2.52, "rev-vdW-DF2": 1.84, "RPBE": 1.38, "ωB97M-V on a cluster": 2.83}], "agreement": {"margin": 0.03, "all methods but RPBE and ωB97M-V on a cluster": {"on_each_member's_sign": {"agree": 6, "disagree": 0}, "on_each_pair's_order": {"agree": 13, "disagree": 1, "too_close_to_tell": 1}}, "all methods": {"on_each_member's_sign": {"agree": 6, "disagree": 0}, "on_each_pair's_order": {"agree": 11, "disagree": 3, "too_close_to_tell": 1}}, "HSE06-D3(BJ) against r²SCAN+rVV10": {"on_each_member's_sign": {"agree": 6, "disagree": 0}, "on_each_pair's_order": {"agree": 15, "disagree": 0}, "mean_difference": 0.0883, "mean_absolute_difference_as_percent_of_the_mean_size": 5.8, "mean_absolute_difference_in_changes_between_members_as_percent_of_their_mean_size": 26.3}, "rev-vdW-DF2 against r²SCAN+rVV10": {"on_each_member's_sign": {"agree": 6, "disagree": 0}, "on_each_pair's_order": {"agree": 13, "disagree": 1, "too_close_to_tell": 1}, "mean_difference": -0.395, "mean_absolute_difference_as_percent_of_the_mean_size": 20.0, "mean_absolute_difference_in_changes_between_members_as_percent_of_their_mean_size": 26.9}, "RPBE against r²SCAN+rVV10": {"on_each_member's_sign": {"agree": 6, "disagree": 0}, "on_each_pair's_order": {"agree": 12, "disagree": 3}, "mean_difference": -0.618, "mean_absolute_difference_as_percent_of_the_mean_size": 31.3, "mean_absolute_difference_in_changes_between_members_as_percent_of_their_mean_size": 78.1}, "ωB97M-V on a cluster against r²SCAN+rVV10": {"on_each_member's_sign": {"agree": 5, "disagree": 0}, "on_each_pair's_order": {"agree": 9, "disagree": 0, "too_close_to_tell": 1}, "mean_difference": 0.452, "mean_absolute_difference_as_percent_of_the_mean_size": 23.4, "mean_absolute_difference_in_changes_between_members_as_percent_of_their_mean_size": 12.4}}}, {"quantity": "the reaction energy, in eV", "methods_and_checks": [{"for": ["Br* + H* → HBr(g), at two top atoms that face each other across a trough (Ge–Br and Sn–H)"], "about": "Plane-wave PAW DFT on slabs in the DFT code, with no zero-point terms. A learned potential proposed the structures, r²SCAN+rVV10 converged them, and any other method is a single point on those. This sort of step missed our check against measurements. Against 6 measured barriers to the desorption of H₂ from Si, Ge and diamond, and of HCl and HBr from Ge, with zero-point terms added and the lowest of our mechanisms for each, r²SCAN+rVV10 was off by 0.33 eV on average (15% of their mean size), and too high in 4. On the same structures the error was 0.34 eV (15%) in HSE06-D3(BJ), 0.43 eV (19%) in rev-vdW-DF2, 0.49 eV (21%) in RPBE. Of 8 differences over 0.3 eV between those cases, r²SCAN+rVV10 had the right sign in 8, and was off by 0.63 eV (39%) on average. Most of the references rest on desorption peaks with an assumed prefactor, and are uncertain by about 15%. The largest misses, on diamond, are each for one mechanism. RPBE has no dispersion term, so can put a state that dispersion binds, as it does a large adsorbed molecule, far too high. The methods' agreement is therefore also counted without it."}, {"for": ["CH₃* + H* → CH₄(g), at two top atoms that face each other across a trough (Ge–CH₃ and Sn–H)", "Cl* + H* → HCl(g), at two top atoms that face each other across a trough (Ge–Cl and Sn–H)", "F* + H* → HF(g), at two top atoms that face each other across a trough (Ge–F and Sn–H)", "H* + H* → H₂(g), at two top atoms that face each other across a trough (Ge–H and Sn–H)", "I* + H* → HI(g), at two top atoms that face each other across a trough (Ge–I and Sn–H)"], "about": "Plane-wave PAW DFT on slabs in the DFT code, with no zero-point terms. A learned potential proposed the structures, r²SCAN+rVV10 converged them, and any other method is a single point on those. This sort of step missed our check against measurements. Against 6 measured barriers to the desorption of H₂ from Si, Ge and diamond, and of HCl and HBr from Ge, with zero-point terms added and the lowest of our mechanisms for each, r²SCAN+rVV10 was off by 0.33 eV on average (15% of their mean size), and too high in 4. On the same structures the error was 0.34 eV (15%) in HSE06-D3(BJ), 0.43 eV (19%) in rev-vdW-DF2, 0.49 eV (21%) in RPBE. Of 8 differences over 0.3 eV between those cases, r²SCAN+rVV10 had the right sign in 8, and was off by 0.63 eV (39%) on average. Most of the references rest on desorption peaks with an assumed prefactor, and are uncertain by about 15%. The largest misses, on diamond, are each for one mechanism. RPBE has no dispersion term, so can put a state that dispersion binds, as it does a large adsorbed molecule, far too high. The methods' agreement is therefore also counted without it. A value “on a cluster” is a hybrid's on the slab, corrected to the named method on a cluster that is cut from it, and so isn't independent of that hybrid's."}], "members": [{"member": "Br* + H* → HBr(g), at two top atoms that face each other across a trough (Ge–Br and Sn–H)", "r²SCAN+rVV10": 2.21, "HSE06-D3(BJ)": 2.34, "rev-vdW-DF2": 1.95, "RPBE": 1.53}, {"member": "CH₃* + H* → CH₄(g), at two top atoms that face each other across a trough (Ge–CH₃ and Sn–H)", "r²SCAN+rVV10": 0.92, "HSE06-D3(BJ)": 1.03, "rev-vdW-DF2": 0.48, "RPBE": 0.1, "ωB97M-V on a cluster": 1.42}, {"member": "Cl* + H* → HCl(g), at two top atoms that face each other across a trough (Ge–Cl and Sn–H)", "r²SCAN+rVV10": 2.06, "HSE06-D3(BJ)": 2.15, "rev-vdW-DF2": 1.61, "RPBE": 1.24, "ωB97M-V on a cluster": 2.53}, {"member": "F* + H* → HF(g), at two top atoms that face each other across a trough (Ge–F and Sn–H)", "r²SCAN+rVV10": 1.77, "HSE06-D3(BJ)": 1.69, "rev-vdW-DF2": 1.31, "RPBE": 1.1, "ωB97M-V on a cluster": 2.16}, {"member": "H* + H* → H₂(g), at two top atoms that face each other across a trough (Ge–H and Sn–H)", "r²SCAN+rVV10": 1.33, "HSE06-D3(BJ)": 1.44, "rev-vdW-DF2": 0.85, "RPBE": 0.75, "ωB97M-V on a cluster": 1.83}, {"member": "I* + H* → HI(g), at two top atoms that face each other across a trough (Ge–I and Sn–H)", "r²SCAN+rVV10": 2.32, "HSE06-D3(BJ)": 2.52, "rev-vdW-DF2": 1.84, "RPBE": 1.38, "ωB97M-V on a cluster": 2.83}], "agreement": {"margin": 0.03, "all methods but RPBE and ωB97M-V on a cluster": {"on_each_member's_sign": {"agree": 6, "disagree": 0}, "on_each_pair's_order": {"agree": 14, "disagree": 1}}, "all methods": {"on_each_member's_sign": {"agree": 6, "disagree": 0}, "on_each_pair's_order": {"agree": 14, "disagree": 1}}, "HSE06-D3(BJ) against r²SCAN+rVV10": {"on_each_member's_sign": {"agree": 6, "disagree": 0}, "on_each_pair's_order": {"agree": 15, "disagree": 0}, "mean_difference": 0.0933, "mean_absolute_difference_as_percent_of_the_mean_size": 6.8, "mean_absolute_difference_in_changes_between_members_as_percent_of_their_mean_size": 15.3}, "rev-vdW-DF2 against r²SCAN+rVV10": {"on_each_member's_sign": {"agree": 6, "disagree": 0}, "on_each_pair's_order": {"agree": 14, "disagree": 1}, "mean_difference": -0.428, "mean_absolute_difference_as_percent_of_the_mean_size": 24.2, "mean_absolute_difference_in_changes_between_members_as_percent_of_their_mean_size": 12.4}, "RPBE against r²SCAN+rVV10": {"on_each_member's_sign": {"agree": 6, "disagree": 0}, "on_each_pair's_order": {"agree": 14, "disagree": 1}, "mean_difference": -0.752, "mean_absolute_difference_as_percent_of_the_mean_size": 42.5, "mean_absolute_difference_in_changes_between_members_as_percent_of_their_mean_size": 24.1}, "ωB97M-V on a cluster against r²SCAN+rVV10": {"on_each_member's_sign": {"agree": 5, "disagree": 0}, "on_each_pair's_order": {"agree": 10, "disagree": 0}, "mean_difference": 0.474, "mean_absolute_difference_as_percent_of_the_mean_size": 28.2, "mean_absolute_difference_in_changes_between_members_as_percent_of_their_mean_size": 7.6}}}]}